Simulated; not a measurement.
{"formula": "Li9NS3", "space_group": "Pm-3m", "property": "refractive index and optical absorption", "method": {"name": "r²SCAN by independent particles, moved to HSE06's gap, without excitons, local fields, phonons or spin–orbit coupling", "program": "dft", "known_error": "In our tests on 54 crystals with direct gaps over 1.2 eV, it missed the refractive index measured below the gap by 3% on average, while Abbe numbers were about a quarter too high, and absorption near the edge was often only half the measured."}, "notes": ["The onsets share the error of HSE06's gap. In our tests on 150 semiconductors to which it gave 1 to 4 eV, HSE06 missed the measured gap by 0.3 eV on average, and was up to about 1 eV too narrow in ionic ones.", "The remaining notes are on the crystal's structure and ground state.", "The gap in r²SCAN is typically 20 to 30% too narrow, by our tests."], "values": {"refractive_index_at_long_wavelengths": 2.02, "electronic_permittivity": 4.08, "refractive_index_at_589_nm": 2.08, "abbe_number": 22, "onset_of_direct_absorption_at_1_per_μm_eV": 3.69, "onset_above_band_gap_eV": 0.19, "onset_of_direct_absorption_at_10_per_μm_eV": 5.03, "direct_absorption_at_589_nm_per_μm": 0, "efficiency_of_an_ideal_solar_cell_0.5_μm_thick_by_direct_absorption_percent": 0.7}, "structure": {"cell": {"a": 5.484}, "sites": [["Li", "1a", 0, 0, 0], ["Li", "8g", 0.2835, 0.2835, 0.2835], ["N", "1b", 0.5, 0.5, 0.5], ["S", "3d", 0.5, 0, 0]], "relaxed_in": "r²SCAN", "starting_structure": "a calculated one from the Materials Project"}, "ground_state": {"method": "r²SCAN", "program": "dft", "energy_above_hull_meV_per_atom": 6, "magnetic_order": "none"}, "notes_on_the_results": {"notes": ["Every transition is moved up by 0.54 eV, which makes the least direct gap 3.49 eV, as in HSE06. That is also its band gap.", "The transition across r²SCAN's least direct gap, at Γ, is weak: its Kane energy 2|p|²/m is 0.55 eV, as a mean over polarisations. Several states lie at each end, and the Kane energy is summed over those at one end. The first transition at that point whose mean Kane energy is 1 eV or more lies 1.35 eV higher.", "Up to 10 eV, the mean ε₂, smoothed, has peaks of 9.8 at 6.9 eV and 8.8 at 8.4 eV."]}, "run_times": {"this_property": ["HSE06 single point with band energies (13 atoms, 54 k-points, bands at 2 k-points): 9 s on 16 vCPUs (AMD EPYC).", "r²SCAN single point with independent-particle optics, 2 runs (13 atoms, 5×5×5 k-mesh): 3 s (1 k-point for the optics, 21 empty bands) and 22 s (38 empty bands) on 4 vCPUs (AMD EPYC).", "Together these used 4.1 vCPU-minutes."]}}